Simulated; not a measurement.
{"title": "A matched pair for the selective deposition of HfO₂: HfCp(NMe₂)₃, with CF₃COOH as the inhibitor, on W(110) and on SiO₂", "precursor": "HfCp(NMe₂)₃ [(cyclopentadienyl)tris(dimethylamido)hafnium]", "inhibitor": "CF₃COOH [trifluoroacetic acid]", "co-reactant": "H₂O [water]", "series": ["Selective deposition: HfCp(NMe₂)₃ [(cyclopentadienyl)tris(dimethylamido)hafnium], after each inhibitor, on two surfaces. The first is bare W(110), and the second is amorphous SiO₂ with 4.1 OH per nm²"], "method": "Plane-wave PAW DFT, on periodic slabs. Learned potentials quenched any glass and proposed the poses and paths, and r²SCAN+rVV10 refined the lowest, so it gives the structures, bond lengths and charges. The other functionals' energies are single points on those structures, with hybrids only where the slab has a gap. A lower pose or path may exist, and only a few sorts of first reaction were searched. On a layer those were up to three sorts at what is left of the surface, and one attack on the inhibitor.", "known_errors": "Such calculations failed our test of whether they predict a measured selectivity. A kinetic rule, which we fixed beforehand, turned their energies into a call of growth on one surface, on the other, or with no selectivity. It was right for 22 of 50 published cases (44%), where always saying “no selectivity” is right for 25. Of the 25 selective cases it got 6 and had 3 backwards, and it called 9 of the other 25 selective. Where all the functionals agreed it was right for 19 of 38. On 24 further cases it got 11, as does that same guess. This tests the slabs, the energies and that rule together, and says nothing of any one energy's accuracy. The simpler comparisons of rates that are given here weren't tested themselves, and neither they nor the methods' agreement should be read as a forecast of whether or where a film grows. Each surface is one small, ideal patch, which is taken to stay as it is. A rate is that of the most reactive site that was found, however scarce, so a face with few such sites can seem as reactive as one with many. Steps, grain boundaries, dirt, later reactions, the precursor's decomposition in the gas and the growth of nuclei are left out, so a ratio of first steps' rates isn't a film's selectivity. This method's transition states missed our check against measurements: r²SCAN+rVV10 put 18 of 19, mostly of small molecules on silicon and metals, lower against the gas than experiments do, and was off by 0.38 eV on average (76% of their mean size, or 3.7 decades in a rate at 250 °C), and rev-vdW-DF2 by 0.30 eV (59%). A second check judged r²SCAN+rVV10's mean errors by pass marks that we fixed beforehand. Its measurements are mostly of small molecules, and its desorptions mostly of weakly bound ones, near 200 K. The 55 free-energy barriers to desorption from metals were 22% off, mostly too high, which passes, but is no better than guessing one value for all (rev-vdW-DF2 was 30% off, mostly too low, and misses). Without Au and Ag r²SCAN+rVV10's error is 32%, which would miss. The 31 on bare oxides and graphite were 18% off, which passes (rev-vdW-DF2 was 29% off, and misses). The 20 prefactors of desorption were 1.5 decades off, mostly too high, which only just passes, but is no better than guessing one value for all. The 16 free-energy barriers to a first reaction on metals were 26% off, mostly too low, which misses (rev-vdW-DF2 was 26% off, mostly too low, and misses). The 14 free-energy barriers to a layer's decomposition on metals were 51% off, mostly too high, which misses, and is no better than guessing one value for all (rev-vdW-DF2 was 50% off, and misses). The worst was four times too high, in a perfect layer that left its fragments no free site, and 3 more layers gave no value. The 10 chances that a precursor reacts at a collision were 4.2 decades off, too high in 8, which misses, and is no better than guessing one value for all (rev-vdW-DF2 was 4.0 decades off, too high in 8, and misses). About half of those references are our estimates from the dose that saturates a face, whereas the calculation is for its best site. The 12 chances that H₂ or CH₄ reacts at a collision with a metal were 1.6 decades off, too high in 12, which passes (rev-vdW-DF2 was 1.0 decades off, too high in 10, and passes). The 43 full layers' densities were 27% off, which misses. On metals the outcome was right for 42 of 43 molecules that react on heating, and 18 of 27 that leave whole, which misses. Another 5 of its slowest cases hadn't ended. No rate was checked for a precursor of Mo, Ru or Hf, on a native oxide, or for any precursor on a layer. The SiO₂ slab isn't in its lowest form. The values here count from the slab as it was prepared, unless they say otherwise.", "definitions": "Energies are electronic ones, in eV, with no zero-point term. A binding energy, a top and a reaction energy count from the surface and the molecule apart, and are negative where they lie lower. A reaction's top is its highest saddle, or what stands in for one, and its products may lie higher still. Its barrier is that top above the whole molecule's bound state, as it's given. No barrier was searched between that state and the gas or a path's start, so the desorption barrier is taken as the binding's size. A reaction's values are those of the site where its path was followed, and its product may lie lower at another. A table of the fastest reaction's rates takes each method's own fastest at each temperature. But on a layer each reaction's way in from the gas was followed too, and gives the top where it's the harder step. A layer's loss counts from the intact layer, with any co-reactant apart. It's that of one of the better-held molecules, so a weaker one may go sooner, and the last ones later. A method that has no value for it is given r²SCAN+rVV10's in the fates. Those and the uptakes are a freshly dosed layer's, before any co-reactant. A star marks what is bound to the surface, and ·H a molecule or ligand that has taken up a hydrogen.", "rates": {"about": "Rates are by transition-state theory, from each named method's energies on r²SCAN+rVV10's structures, with a value for each temperature. The spread is the range of the methods' logarithms. rev-vdW-DF2 and optB88-vdW are close kin, so their agreement shows little. Gases are ideal, with their translation, rigid rotation, symmetry number and spin. Calculated vibrations are r²SCAN+rVV10's harmonic ones, of the whole molecule and of the surface's light atoms that it engages. A small imaginary one counts as real, and any under 50 cm⁻¹ is raised to that. Estimated vibrations come from a rule of ours, which turns a gas's rigid motions into soft vibrations and is fitted to calculated ones, so their prefactors are only typical ones. On 919 calculated states, most of them outside that fit, it misses the free energy's thermal part by 12% on average (about 13-fold in a rate at 280 °C), and by far more with bulky ligands, so it's shifted to match a like calculated state where there is one. For a bulky precursor that is bonded or reacting on an insulator's layer, that shift instead comes from fits of ours to how tightly its structure is held, made on about 4,000 calculated states. With each face left out in turn, they miss those states' thermal part by 5% on average (about threefold in a rate at 250 °C). They're less sure in the most crowded states, and at a top that is no saddle. On a conductor's layer the same fits are used, and are less sure, since they were made on insulators. They're corrected there by half of their mean miss on the clean face, for that precursor or else for others. Every site is taken to cover 0.2 nm², to match the calculated one, to ignore its neighbours and to trap each molecule that strikes it while it's empty. Desorption follows from that by detailed balance. “At once” marks a constant over kT/h, about 10¹³ s⁻¹, where this theory fails and no spread is given. A reaction's rate is how fast an unreacted site is converted for good, if that were its only reaction. A product can fall back until its by-product leaves, or until a further step uses it up, which is assumed to take a second. Only the time that a site spends unreacted is counted, so a rate can exceed that step's. A reaction with no barrier, whose product lies below the bound molecule, is taken straight from the gas, with no wait as that molecule, so its rate is an upper limit. A layer's group that leaves as a molecule counts as lost only once it's in the gas. An H atom that splits off an arriving molecule on a metal is assumed not to return. The rate includes the wait for a molecule, so it can't exceed the collisions, and methods that all reach that limit may still differ on the barrier. Tunnelling, other conformers and a weakly bound molecule's free gliding are left out, so the spread isn't the whole error. These are single steps on an ideal face, and not rates of growth.", "celsius": [150, 250, 350], "pressures_Pa": {"precursor": 10, "inhibitor": 100, "co-reactant": 100}}, "surfaces": {"W(110)": {"is": "bare W(110)", "work_function_eV": {"r²SCAN+rVV10": 4.99}}, "SiO₂": {"is": "amorphous SiO₂ with 4.1 OH per nm²", "note": "This is one patch of 1.5 nm² of one glass, whose sites differ from each other and from other patches'. It has strained small rings, and hollows about 5 Å deep.", "slab's_band_edges_from_the_vacuum_eV": {"r²SCAN+rVV10": {"highest_filled": -8.15, "lowest_empty": -1.93}, "HSE06-D3(BJ)": {"highest_filled": -9.09, "lowest_empty": -1.75}}}}, "precursor_on_the_clean_surfaces": {"W(110)": {"doubts": ["Some of these results are doubtful; see the notes after them."], "whole_molecule": {"held_by": "3 bonds between its Hf and the face's W, 7 bonds between its C and the face's W and 2 bonds between its N and the face's W", "shortest_distances_Å": {"its Hf to the face's W": 2.91, "its C to the face's W": 2.22, "its N to the face's W": 2.3}, "its_most_stretched_bond": "Hf–C, by 90%", "bader_charge_of_the_bound_molecule_e": -1.34, "binding_energy_eV": {"r²SCAN+rVV10": -4.46, "rev-vdW-DF2": -3.85, "optB88-vdW": -3.6, "spread": "0.86 eV (19%)"}, "vibrations": "calculated", "desorption": {"log10_prefactor_per_second_at_250_C": 22.3, "log10_rate_constant_per_second": {"r²SCAN+rVV10": [-31.5, -21.2, -14.2], "rev-vdW-DF2": [-24.2, -15.3, -9.3], "optB88-vdW": [-21.2, -12.9, -7.2], "spread": [10.3, 8.3, 7.0]}}}, "fastest_reaction_by_r²SCAN+rVV10_at_250_C": {"equation": "HfCp(NMe₂)₃ → C₁₁H₂₂HfN₃* + H*, by C–H scission", "doubts": ["Its top is the highest structure on the lowest way through all that DFT's search calculated, and may be no true saddle.", "Some of these results are doubtful; see the notes after them."], "sort": "scission of one of its C–H bonds", "lengths_at_its_top_Å": {"C–H, parting": 1.48}, "bader_charge_of_the_gas's_atoms_at_its_end_e": -2.16, "vibrations": "calculated", "log10_prefactor_per_second_at_250_C": 12.9, "notes_on_the_results": {"doubts": ["An approximate top stands in for its transition state, so its rate is rough.", "On its path the molecule comes near its periodic image, so the values include that contact."]}}, "other_reactions": [{"equation": "HfCp(NMe₂)₃ → Hf(C₅H₅)(NMe₂)₂* + NMe₂*", "doubts": ["Some of these results are doubtful; see the notes after them."], "notes_on_the_results": {"doubts": ["On its path the molecule comes near its periodic image, so the values include that contact.", "Its reaction energy is that of a lower form of the product, to which no way was calculated."]}}, {"equation": "HfCp(NMe₂)₃ → Hf(NMe₂)₃* + C₅H₅*", "no_result": "DFT followed it, but its top, its product or its rate was unsound, so its values are left out. As calculated it wasn't clearly faster than those that are given, though it might be."}], "notes_on_the_results": {"doubts": ["The bound molecule comes within 2.2 Å of its periodic image, so its energy includes that contact.", "The bound molecule has a bond far longer than in the gas (Hf–C, by 90%), so it's only loosely called whole. Its binding, and the barriers that count from it, are those of a molecule that has already opened or partly come apart."]}}, "SiO₂": {"cell": "1.45 nm², 101 atoms before the gas, 1×1 k-points and 540 eV", "doubts": ["Some of these results are doubtful; see the notes after them."], "whole_molecule": {"held_by": "1 hydrogen bond between its N and the face's H", "shortest_distances_Å": {"its N to the face's H": 1.6}, "its_most_stretched_bond": "Hf–N, by 5%", "bader_charge_of_the_bound_molecule_e": 0.15, "binding_energy_eV": {"r²SCAN+rVV10": -1.3, "rev-vdW-DF2": -1.15, "optB88-vdW": -1.51, "HSE06-D3(BJ)": -1.37, "ωB97M-V": -1.32, "spread": "0.36 eV (28%)"}, "vibrations": "calculated", "desorption": {"log10_prefactor_per_second_at_250_C": 20.6, "log10_rate_constant_per_second": {"r²SCAN+rVV10": [6.2, 9.0, 10.9], "rev-vdW-DF2": [8.0, 10.4, 12.0], "optB88-vdW": [3.7, 6.9, 9.1], "HSE06-D3(BJ)": [5.4, 8.3, 10.3], "ωB97M-V": [6.0, 8.8, 10.7], "spread": [4.3, 3.5, 2.9]}}}, "fastest_reaction_by_r²SCAN+rVV10_at_250_C": {"equation": "O–H* + HfCp(NMe₂)₃ → O–Hf(C₅H₅)(NMe₂)₂* + HNMe₂", "sort": "exchange of its NMe₂ with the face's O–H", "lengths_at_its_top_Å": {"O–H, parting": 1.85, "H–N, forming": 1.02, "Hf–O, forming": 2.92}, "reaction_energy_with_the_by_product_in_the_gas_eV": {"r²SCAN+rVV10": -1.74, "rev-vdW-DF2": -1.66, "optB88-vdW": -1.95, "HSE06-D3(BJ)": -1.9, "ωB97M-V": -1.85, "spread": "0.29 eV (17%)"}, "desorption_barrier_of_the_by_product_eV": {"r²SCAN+rVV10": 0.58, "rev-vdW-DF2": 0.46, "optB88-vdW": 0.57, "HSE06-D3(BJ)": 0.44, "ωB97M-V": 0.62, "spread": "0.18 eV (31%)"}, "vibrations": "calculated"}, "other_reactions": [{"equation": "O–H* + HfCp(NMe₂)₃ → O–Hf(NMe₂)₃* + CpH", "doubts": ["Some of these results are doubtful; see the notes after them."], "r²SCAN+rVV10": {"reaction_energy_with_the_by_product_in_the_gas_eV": -0.67}, "notes_on_the_results": {"doubts": ["Another proposed path, which might be lower, came to nothing in DFT."]}}], "notes_on_the_results": {"doubts": ["One of its paths starts from a minimum at about -1.8 eV in r²SCAN+rVV10, which lies below the bound molecule but wasn't counted as whole. A molecule that settles there is held more firmly, and may face higher barriers, than is given."]}}}, "inhibitor_on_the_clean_surfaces": {"W(110)": {"whole_molecule": {"held_by": "1 bond between its C and the face's W and 3 bonds between its O and the face's W", "shortest_distances_Å": {"its C to the face's W": 2.2, "its O to the face's W": 2.13}, "its_most_stretched_bond": "C–O, by 20%", "bader_charge_of_the_bound_molecule_e": -1.18, "binding_energy_eV": {"r²SCAN+rVV10": -2.51, "rev-vdW-DF2": -2.15, "optB88-vdW": -2.2, "spread": "0.36 eV (14%)"}, "vibrations": "calculated", "desorption": {"log10_prefactor_per_second_at_250_C": 18.7, "log10_rate_constant_per_second": {"r²SCAN+rVV10": [-10.6, -5.0, -1.2], "rev-vdW-DF2": [-6.4, -1.6, 1.7], "optB88-vdW": [-6.9, -2.0, 1.3], "spread": [4.2, 3.4, 2.9]}}}, "fastest_reaction_by_r²SCAN+rVV10_at_250_C": {"equation": "CF₃COOH → C₂OF₃* + O* + H*, in which further bonds part too", "doubts": ["Some of these results are doubtful; see the notes after them."], "sort": "scission of its O–H bond", "lengths_at_its_top_Å": {"O–H, parting": 1.25}, "bader_charge_of_the_gas's_atoms_at_its_end_e": -3.13, "vibrations": "calculated", "log10_prefactor_per_second_at_250_C": 13.3, "notes_on_the_results": {"doubts": ["Bonds other than its own changed too, and the energies include that.", "Its reaction energy is that of a lower form of the product, to which no way was calculated."]}}}, "SiO₂": {"cell": "1.45 nm², 101 atoms before the gas, 1×1 k-points and 570 eV", "whole_molecule": {"held_by": "1 hydrogen bond between its H and the face's O and 1 hydrogen bond between its O and the face's H", "shortest_distances_Å": {"its H to the face's O": 1.69, "its O to the face's H": 1.75}, "its_most_stretched_bond": "O–H, by 3%", "bader_charge_of_the_bound_molecule_e": -0.03, "binding_energy_eV": {"r²SCAN+rVV10": -1.03, "rev-vdW-DF2": -0.92, "optB88-vdW": -1.11, "HSE06-D3(BJ)": -0.98, "ωB97M-V": -0.98, "spread": "0.19 eV (18%)"}, "vibrations": "calculated", "desorption": {"log10_prefactor_per_second_at_250_C": 17.8, "log10_rate_constant_per_second": {"r²SCAN+rVV10": [6.7, 8.9, 10.3], "rev-vdW-DF2": [8.0, 9.9, 11.1], "optB88-vdW": [5.7, 8.0, 9.6], "HSE06-D3(BJ)": [7.4, 9.4, 10.7], "ωB97M-V": [7.3, 9.3, 10.7], "spread": [2.3, 1.9, 1.5]}}}, "fastest_reaction_by_r²SCAN+rVV10_at_250_C": {"equation": "OH* + CF₃COOH → O₂CCF₃* + H₂O", "sort": "condensation of its O–H with the face's O–H group", "lengths_at_its_top_Å": {"O–H, parting": 1.35, "Si–O, parting": 1.81, "H–O, forming": 1.08, "Si–O, forming": 1.92}, "reaction_energy_with_the_by_product_in_the_gas_eV": {"r²SCAN+rVV10": 0.11, "rev-vdW-DF2": 0.14, "optB88-vdW": 0.03, "HSE06-D3(BJ)": 0.11, "ωB97M-V": 0.08, "spread": "0.11 eV (100%)"}, "the_same_with_the_product_settled_to_a_lower_form_which_the_rates_do_not_use_eV": {"r²SCAN+rVV10": -0.07, "rev-vdW-DF2": -0.05, "optB88-vdW": -0.14, "HSE06-D3(BJ)": -0.09, "ωB97M-V": -0.08, "spread": "0.09 eV"}, "desorption_barrier_of_the_by_product_eV": {"r²SCAN+rVV10": 0.67, "rev-vdW-DF2": 0.6, "optB88-vdW": 0.65, "HSE06-D3(BJ)": 0.63, "ωB97M-V": 0.59, "spread": "0.08 eV (12%)"}, "vibrations": "calculated", "log10_prefactor_per_second_at_250_C": 11.6}, "other_reactions": [{"equation": "CF₃COOH → O₂CCF₃* + H*, opening one of the face's Si–O bonds", "doubts": ["Some of these results are doubtful; see the notes after them."], "notes_on_the_results": {"doubts": ["At 250 °C its product mostly falls back.", "A path with a saddle 0.30 eV lower was passed over, for its poorer product or its other stages.", "Its reaction energy is that of a lower form of the product, to which no way was calculated."]}}]}}, "inhibitor_layers": {"W(110)": {"form": "a layer of C₂OF₃ and O from CF₃COOH, held by C–W and O–W bonds (CF₃COOH → C₂OF₃* + O* + ½ H₂)", "doubts": ["Some of these results are doubtful; see the notes after them."], "molecules_in_the_cell": 5, "molecules_per_nm2": 3.4, "bonds_to_the_face_of_its_largest_fragment": {"O–W": {"for_each_molecule": 2.0, "mean_Å": 2.1}, "C–W": {"for_each_molecule": 3.0, "mean_Å": 2.27}}, "share_of_the_face_hidden_from_above": 0.82, "widest_opening_from_above_Å": 2.6, "widest_opening_with_one_missing_Å": 2.7, "energy_of_adding_the_first_eV": {"r²SCAN+rVV10": -4.53, "rev-vdW-DF2": -4.06, "optB88-vdW": -4.12, "spread": "0.47 eV (10%)"}, "loss_by_heat": {"equation": "C₂F₃O* → CF₃* + CO*", "doubts": ["An acid's layer on a metal may also decompose by C–O or C–F scission, which wasn't searched, and so may go far sooner than this.", "Some of these results are doubtful; see the notes after them."], "reaction_energy_eV": {"r²SCAN+rVV10": 1.11, "rev-vdW-DF2": 1.15, "optB88-vdW": 1.1, "spread": "0.05 eV (5%)"}, "vibrations": "calculated and estimated", "log10_rate_of_crossing_its_top_per_molecule_per_second": {"r²SCAN+rVV10": [-9.1, -4.8, -1.9], "rev-vdW-DF2": [-7.9, -3.9, -1.1], "optB88-vdW": [-8.0, -4.0, -1.2], "spread": [1.2, 0.9, 0.8]}, "notes_on_the_results": {"doubts": ["By r²SCAN+rVV10 at 250 °C its product mostly falls back, so its rate of crossing is an upper limit on its decomposing by this path.", "In C₂F₃O* → CF₃* + CO* nothing was followed to the gas. Its products lie where the path ended, which may be far above their lowest places. So the molecule may decompose nearly as fast as it crosses that top."]}}, "loss_by_H₂O": {"equation": "C₂F₃O* + H₂O → C₂HF₃O + OH*", "doubts": ["Some of these results are doubtful; see the notes after them."], "note": "In r²SCAN+rVV10 its top is crossed far faster than this, and the rate is set by the escape of what leaves.", "reaction_energy_with_the_by_product_adsorbed_eV": {"r²SCAN+rVV10": -0.74, "rev-vdW-DF2": -0.54, "optB88-vdW": -0.58, "spread": "0.20 eV (27%)"}, "reaction_energy_with_the_by_product_in_the_gas_eV": {"r²SCAN+rVV10": 0.87, "rev-vdW-DF2": 0.65, "optB88-vdW": 0.63, "spread": "0.24 eV (28%)"}, "the_same_with_the_product_settled_to_a_lower_form_which_the_rates_do_not_use_eV": {"r²SCAN+rVV10": 0.79, "rev-vdW-DF2": 0.54, "optB88-vdW": 0.52, "spread": "0.27 eV (34%)"}, "vibrations": "calculated", "notes_on_the_results": {"doubts": ["The layer is crowded, in that its weakest molecule gains 0.9 eV less than a lone one in r²SCAN+rVV10. Any one molecule's loss can relieve that, so a fast loss may only thin the layer."]}}, "notes_on_the_results": {"doubts": ["A lone molecule's first product reacted further as DFT relaxed it, and the layer is of what it became. In a crowded layer that might not happen."]}}, "SiO₂": {"form": "a layer of C₂O₂F₃ from CF₃COOH, held by O–Si bonds, in place of some of the face's OH (CF₃COOH + OH* → C₂O₂F₃* + H₂O)", "molecules_in_the_cell": 5, "molecules_per_nm2": 3.4, "height_Å": 2.2, "bonds_to_the_face": {"O–Si": {"for_each_molecule": 1.0, "mean_Å": 1.66}}, "hydrogen_bonds": {"the face's O–H to its O": {"for_each_molecule": 0.2, "mean_Å": 1.77}}, "share_of_the_face_hidden_from_above": 0.7, "widest_opening_from_above_Å": 3.2, "widest_opening_with_one_missing_Å": 4.5, "face's_protons_left_in_the_cell": {"O–H": 1}, "energy_of_adding_the_first_eV": {"r²SCAN+rVV10": -0.07, "rev-vdW-DF2": -0.05, "optB88-vdW": -0.14, "HSE06-D3(BJ)": -0.09, "ωB97M-V": -0.08, "spread": "0.09 eV"}, "loss_by_heat": {"equation": "C₂F₃O₂* + H* → CF₃COOH", "doubts": ["Some of these results are doubtful; see the notes after them."], "reaction_energy_with_the_by_product_in_the_gas_eV": {"r²SCAN+rVV10": 1.47, "rev-vdW-DF2": 1.15, "optB88-vdW": 1.31, "HSE06-D3(BJ)": 1.39, "ωB97M-V": 1.44, "spread": "0.32 eV (22%)"}, "vibrations": "calculated", "log10_rate_per_molecule_per_second": {"rev-vdW-DF2": [5.5, 7.8, 8.8], "optB88-vdW": [3.5, 6.3, 8.0], "HSE06-D3(BJ)": [2.6, 5.5, 7.2], "ωB97M-V": [2.0, 5.0, 6.7]}, "notes_on_the_results": {"doubts": ["Another proposed path, which might be lower, came to nothing in DFT.", "The step C₂F₃O₂* + H* → CF₃COOH uses up a cell's 1 remaining acidic H, so by itself it can take at most 1 of its 5 molecules, and only thins the layer.", "The layer is crowded, in that its weakest molecule gains 0.3 eV less than a lone one in r²SCAN+rVV10. Any one molecule's loss can relieve that, so a fast loss may only thin the layer."]}}, "loss_by_H₂O": {"equation": "C₂F₃O₂* + H₂O → CF₃COOH + OH*", "doubts": ["Where a top has no imaginary vibration, its softest one is taken as the reaction's.", "Some of these results are doubtful; see the notes after them."], "reaction_energy_with_the_by_product_in_the_gas_eV": {"r²SCAN+rVV10": 0.01, "rev-vdW-DF2": -0.06, "optB88-vdW": 0.14, "HSE06-D3(BJ)": -0.09, "ωB97M-V": 0.06, "spread": "0.23 eV"}, "vibrations": "calculated", "notes_on_the_results": {"doubts": ["Its top has no imaginary vibration among the atoms that were moved, so it's very flat, or needs more of the face to move.", "The layer is crowded, in that its weakest molecule gains 0.3 eV less than a lone one in r²SCAN+rVV10. Any one molecule's loss can relieve that, so a fast loss may only thin the layer."]}}}}, "precursor_on_a_full_layer": {"W(110)": {"cell": "1.48 nm², with 119 atoms in the slab and its layer, 2×2 k-points and a cutoff of 570 eV", "doubts": ["Some of these results are doubtful; see the notes after them."], "not_searched": ["No further reaction was searched, since in the learned potential the precursor reacts freely with the face itself."], "whole_molecule": {"held_by": "the charge that it has traded with the surface, with no bond or hydrogen bond, going by distances", "shortest_distances_Å": {"its H to the face's W": 2.94}, "height_of_its_Hf_above_the_undisturbed_layer's_highest_heavy_atom_Å": 2.2, "bader_charge_of_the_bound_molecule_e": 0.48, "binding_energy_eV": {"r²SCAN+rVV10": -1.31, "rev-vdW-DF2": -1.15, "optB88-vdW": -1.53, "spread": "0.38 eV (29%)"}, "vibrations": "estimated", "desorption": {"log10_prefactor_per_second_at_250_C": 19.1, "log10_rate_constant_per_second": {"r²SCAN+rVV10": [4.8, 7.6, 9.4], "rev-vdW-DF2": [6.8, 9.2, 10.7], "optB88-vdW": [2.2, 5.4, 7.6], "spread": [4.6, 3.1]}}}, "fastest_reaction_by_r²SCAN+rVV10_at_250_C": {"equation": "HfCp(NMe₂)₃ → C₁₁H₂₂HfN₃* + H*, by C–H scission", "doubts": ["Some of these results are doubtful; see the notes after them."], "sort": "scission of one of its C–H bonds", "lengths_at_its_top_Å": {"C–H, parting": 1.35}, "reaction_energy_eV": {"r²SCAN+rVV10": -1.95, "rev-vdW-DF2": -1.73, "optB88-vdW": -2.11, "spread": "0.38 eV (19%)"}, "vibrations": "estimated", "notes_on_the_results": {"doubts": ["Its product has a HfC₁₁H₂₂N₃ with no bond to the face or the layer. Whether that would stay wasn't calculated."]}}, "other_reactions": [{"equation": "HfCp(NMe₂)₃ → its products* (C–H parted)", "doubts": ["Some of these results are doubtful; see the notes after them."], "r²SCAN+rVV10": {"reaction_energy_eV": -1.95}, "notes_on_the_results": {"doubts": ["No barrier was found.", "That nothing hinders its way from the gas is the learned potential's finding alone.", "Its product has a HfC₁₁H₂₂N₃ with no bond to the face or the layer. Whether that would stay wasn't calculated."]}}], "notes_on_the_results": {"doubts": ["The bound precursor is partly or wholly an ion, with no bond to the face or the layer. Such ions repel, so this binding holds only for about one to a cell, and doesn't show that they would fill the sites. No hybrid checked that transfer of charge, which semilocal functionals tend to overstate."]}}}, "precursor_on_a_layer_with_one_molecule_missing": {"W(110)": {"cell": "1.48 nm², with 112 atoms in the slab and its layer, 2×2 k-points and a cutoff of 570 eV", "not_searched": ["No further reaction was searched, since in the learned potential the precursor reacts freely with the face itself."], "whole_molecule": {"held_by": "bonding of its C to the face's W", "shortest_distances_Å": {"its C to the face's W": 2.66}, "height_of_its_Hf_above_the_undisturbed_layer's_highest_heavy_atom_Å": 1.3, "bader_charge_of_the_bound_molecule_e": 0.29, "binding_energy_eV": {"r²SCAN+rVV10": -1.46, "rev-vdW-DF2": -1.22, "optB88-vdW": -1.55, "spread": "0.33 eV (23%)"}, "vibrations": "estimated", "desorption": {"log10_prefactor_per_second_at_250_C": 19.6, "log10_rate_constant_per_second": {"r²SCAN+rVV10": [1.9, 5.3, 7.6], "rev-vdW-DF2": [4.7, 7.6, 9.5], "optB88-vdW": [0.8, 4.4, 6.8], "spread": [3.9, 3.2, 2.7]}}}, "fastest_reaction_by_r²SCAN+rVV10_at_250_C": {"equation": "HfCp(NMe₂)₃ → C₁₁H₂₂HfN₃* + H*, by C–H scission", "doubts": ["Some of these results are doubtful; see the notes after them."], "sort": "scission of one of its C–H bonds", "lengths_at_its_top_Å": {"C–H, parting": 1.45}, "reaction_energy_eV": {"r²SCAN+rVV10": -1.84, "rev-vdW-DF2": -1.7, "optB88-vdW": -2.04, "spread": "0.34 eV (18%)"}, "vibrations": "estimated", "log10_prefactor_per_second_at_250_C": 13.1, "notes_on_the_results": {"doubts": ["Its product has a HfC₁₁H₂₂N₃ with no bond to the face or the layer. Whether that would stay wasn't calculated."]}}}, "SiO₂": {"note": "These take the layer as given, though r²SCAN+rVV10 doesn't show it to stay at 150 or 250 or 350 °C.", "cell": "1.45 nm², with 121 atoms in the slab and its layer, 1×1 k-points and a cutoff of 570 eV", "not_searched": ["The clean face's reaction O–H* + HfCp(NMe₂)₃ → O–Hf(NMe₂)₃* + CpH wasn't searched here."], "whole_molecule": {"held_by": "no bond or hydrogen bond, going by distances", "shortest_distances_Å": {"its H to an inhibitor's F": 2.41}, "height_of_its_Hf_above_the_undisturbed_layer's_highest_heavy_atom_Å": -0.1, "bader_charge_of_the_bound_molecule_e": 0.06, "binding_energy_eV": {"r²SCAN+rVV10": -0.8, "rev-vdW-DF2": -0.66, "optB88-vdW": -1.1, "HSE06-D3(BJ)": -0.77, "ωB97M-V": -0.89, "spread": "0.44 eV (55%)"}, "vibrations": "estimated", "desorption": {"log10_prefactor_per_second_at_250_C": 19.1, "log10_rate_constant_per_second": {"r²SCAN+rVV10": [10.9, 12.5, "at once"], "rev-vdW-DF2": [12.6, "at once", "at once"], "optB88-vdW": [7.4, 9.6, 11.1], "HSE06-D3(BJ)": [11.2, 12.7, "at once"], "ωB97M-V": [9.8, 11.6, 12.8], "spread": [5.2, null, null]}}}, "fastest_reaction_by_r²SCAN+rVV10_at_250_C": {"equation": "O–H* + HfCp(NMe₂)₃ → O–Hf(C₅H₅)(NMe₂)₂* + HNMe₂", "sort": "exchange of its NMe₂ with the face's O–H", "lengths_at_its_top_Å": {"O–H, parting": 1.18, "H–N, forming": 1.33, "Hf–O, forming": 3.72}, "reaction_energy_with_the_by_product_in_the_gas_eV": {"r²SCAN+rVV10": -0.98, "rev-vdW-DF2": -0.75, "optB88-vdW": -1.19, "HSE06-D3(BJ)": -0.89, "ωB97M-V": -1.11, "spread": "0.44 eV (45%)"}, "desorption_barrier_of_the_by_product_eV": {"r²SCAN+rVV10": 0.3, "rev-vdW-DF2": 0.17, "optB88-vdW": 0.31, "HSE06-D3(BJ)": 0.11, "ωB97M-V": 0.36, "spread": "0.25 eV (83%)"}, "vibrations": "calculated and estimated", "log10_prefactor_per_second_at_250_C": 11.6}, "other_reactions": [{"equation": "[C₂F₃O₂]* + HfCp(NMe₂)₃ → NMe₂* + [C₂F₃O₂]Hf(C₅H₅)(NMe₂)₂, where the inhibitor's group is in square brackets", "r²SCAN+rVV10": {"reaction_energy_with_the_by_product_in_the_gas_eV": -0.82}}]}}, "comparison": {"about": "These are calculated steps on ideal slabs, and no forecast of whether or where a film grows, even where the methods agree. A rule that we built on such steps called 22 of 50 published cases of selective deposition rightly (44%), where always saying “no selectivity” gets 25. What follows comes from the same states as the rates above. The precursor's uptake is how often an empty site gains it for at least a second. Where the bound molecule stays that long, every collision is assumed to count, less any that a calculated saddle before that state turns back. Otherwise it's the collisions times the chance of its likeliest reaction that leaves its central atom there. It has a range where a product can fall back or carry that atom off, or where the whole molecule, if it ignored its neighbours, would fill most sites but leaves within a second, as the further step that uses that state up takes a second or no time. Where r²SCAN+rVV10 has a by-product leave within that second, its calculated exit is the further step, and gives no range. By our own criterion the inhibitor stays where a lone molecule takes the layer's form within 100 s at 100 Pa, and then can't return to the gas within a second. A form that loses an H to a metal, or an acidic one to a bare metallic nitride's N or a metal's adsorbed O (whose hop to the metal is assumed), stays instead unless it's over 0.2 eV uphill in free energy, with that H adsorbed or gone as H₂ at 0.1 Pa, and always where we lack the H's energy. The layer is then taken to be complete, unless heat removes one of its molecules, or takes one over the top of a scission on a metal (other than a β hydrogen's), within a second, which may only thin it, and the precursor then has no rate. Nor has it where a form that wouldn't last crosses such a top, or loses one of two fragments other than H, sooner than it returns to the gas. Otherwise, where no form stays the surface is taken to be clean, though a few molecules may still break there, and where only another form does, whose layer wasn't calculated, the precursor has no rate. A layer is full by our own cut-off on what a further molecule gains, and a missing molecule's site is as it was before the inhibitor came. Further bonds, cross-links and reactions of a molecule's leftover ligands are left out, and only a few sorts of loss were searched. A form that has given off a by-product is assumed not to return, though on a hydroxylated oxide it might, by taking a neighbouring OH's proton.", "the_inhibitor's_fate": {"W(110)": {"note": "These leave out a possible way of decomposing, which wasn't searched.", "r²SCAN+rVV10": ["stays as fragments", "stays as fragments", "stays as fragments"], "rev-vdW-DF2": ["stays as fragments", "stays as fragments", "stays as fragments"], "optB88-vdW": ["stays as fragments", "stays as fragments", "stays as fragments"]}, "SiO₂": {"r²SCAN+rVV10": ["reacts too slowly to stay", "reacts too slowly to stay", "is thinned by heat"], "rev-vdW-DF2": ["reacts too slowly to stay", "reacts too slowly to stay", "reacts too slowly to stay"], "optB88-vdW": ["reacts too slowly to stay", "is thinned by heat", "is thinned by heat"], "HSE06-D3(BJ)": ["reacts too slowly to stay", "reacts too slowly to stay", "reacts too slowly to stay"], "ωB97M-V": ["reacts too slowly to stay", "reacts too slowly to stay", "reacts too slowly to stay"]}}, "log10_of_the_precursor's_uptake_on_W(110)_over_that_on_SiO₂": {"without the inhibitor": {"r²SCAN+rVV10": [0.0, 0.0, 0.0], "rev-vdW-DF2": [0.0, 0.0, 0.0], "optB88-vdW": [0.0, 0.0, 0.0], "spread": [0.0, 0.0, 0.0]}}, "at_250_C": {"the inhibitor": "By r²SCAN+rVV10, on W(110) the inhibitor stays as fragments, and on SiO₂ it reacts too slowly to stay. On W(110) H₂O removes a better-held molecule of the layer in about 10^1 s (C₂F₃O* + H₂O → C₂HF₃O + OH*, +0.9 eV), which may only thin it, as it's crowded. What that leaves can differ from the calculated gap. On W(110) the layer is of what a lone molecule went on to become (CF₃COOH → C₂OF₃* + O* + ½ H₂) after scission of its O–H bond, which might not happen in a crowd. On W(110) one more molecule would still lower the free energy, by about 1.7 eV, so a real layer is probably denser, and may block better. On W(110) the layer may decompose far sooner than calculated, by a scission that wasn't searched. On SiO₂ the inhibitor would react in about 10^2.0 s, so a longer dose or a slightly lower barrier would leave some of it. By optB88-vdW, on SiO₂ it is thinned by heat.", "without the inhibitor": "By r²SCAN+rVV10, on W(110) the precursor binds by 4.5 eV and stays, and is assumed to be taken up at every collision, which is an upper limit, as any barrier on its way in is left out. On W(110) its bound state already has a bond far longer than in the gas, and so is partly reacted. On SiO₂ the precursor is taken up by reacting (O–H* + HfCp(NMe₂)₃ → O–Hf(C₅H₅)(NMe₂)₂* + HNMe₂), at about 10^4 s⁻¹. Its calculated uptake is within tenfold on the two by all 3 methods. It's over 1 s⁻¹ on both by all 3 methods."}}, "run_times": {"about": "Measured hours of all the calculations that this pair draws on, most of which other records share. A card is a GPU.", "programs": ["dft", "dft", "PET-MAD-S 1.6.0", "dft-python", "simple-dftd3 1.7"], "r²SCAN+rVV10": {"core_hours": 1864.23, "card_hours": 0.39}, "rev-vdW-DF2": {"core_hours": 173.76}, "optB88-vdW": {"core_hours": 174.81}, "HSE06-D3(BJ)": {"core_hours": 83.69, "card_hours": 0.13}, "ωB97M-V": {"core_hours": 215.67, "card_hours": 0.24}, "searches, and other runs": {"core_hours": 826.6, "card_hours": 0.3}}}